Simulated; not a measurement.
{"formula": "RuAsTe", "space_group": "P2_1/c", "property": "large polarons", "method": {"name": "r²SCAN, by Fröhlich's model and Feynman's solution of it, from the band masses, the Born charges and the vibrations at Γ", "program": "dft", "known_error": "In our tests on six simple semiconductors and halides, the electrons' coupling lay within 20% of the value that follows from measurements in five (listed by Devreese, arXiv:cond-mat/0004497) and was half of it in CuCl (whose measured phonon we took from memory), and holes, edges of d or f bands and compounds of Pb, Bi or Po weren't tested."}, "notes": ["Spin–orbit coupling is left out. Where an edge is made of the levels of As or Te, other than s levels, it can change that carrier's mass severalfold, and the other values change with the mass.", "Masses are in electron masses, at the polar phonons' energy from each band edge, and α is the Fröhlich coupling. The model leaves out short-range forces, which can trap a carrier whatever its α.", "Here k is in the reciprocal vectors of the cell that is given."], "caution": "Some of these results are doubtful; see the notes after them.", "values": {"electron_frohlich_coupling": 0.323, "electron_polaron_binding_meV": 11, "electron_polaron_mass_m_e": 0.79, "hole_frohlich_coupling": 0.278, "hole_polaron_binding_meV": 9.2, "hole_polaron_mass_m_e": 0.7, "mean_longitudinal_polar_phonon_meV": 33}, "structure": {"cell": {"a": 6.396, "b": 6.327, "c": 6.439, "beta": 113.39}, "sites": [["Ru", "4e", 0.215, 0.009, 0.2056], ["As", "4e", 0.1462, 0.1436, 0.8309], ["Te", "4e", 0.344, 0.6247, 0.134]], "relaxed_in": "r²SCAN", "starting_structure": "a calculated one from the Materials Project"}, "ground_state": {"method": "r²SCAN", "program": "dft", "energy_above_hull_meV_per_atom": 0, "magnetic_order": "none"}, "notes_on_the_results": {"notes": ["ε∞ is 18.07 and ε₀ is 25.6, and 1/ε∞ − 1/ε₀, as a mean over directions, is 0.0163. The longitudinal polar modes that screen most lie between 25 and 39 meV.", "Electrons, at the zone-boundary point k = (0.5, 0.5, −0.5): the conductivity mass is 0.74, and α uses ⟨√m⟩² = 0.93, over 2 bands. Summed over the polar modes, α is 0.32, and with a mean phonon of 33 meV the length √(ħ/2mω) is 11.1 Å. The polaron is bound by 10.8 meV, and its mass is 0.79. With the band's anisotropy, the coupling is taken to add to the polaron's mass as α = 0.38 would in a round band. By direction and band, the masses run from about 0.31 to 2.4 or more, so one mass stands for them only roughly.", "Holes, at the zone-boundary point k = (0.5, 0, 0): the conductivity mass is 0.67, and α uses ⟨√m⟩² = 0.70. Summed over the polar modes, α is 0.28, and with a mean phonon of 33 meV the length √(ħ/2mω) is 12.9 Å. The polaron is bound by 9.2 meV, and its mass is 0.70. Another valley at the zone-boundary point k = (0, 0.5, 0.5), 0.07 eV further from the gap, is left out.", "With so narrow a calculated gap, ε∞ and a light band's mass can be far off, and the polarons' values with them.", "The remaining notes are on the crystal's structure and ground state.", "Without spin–orbit coupling, a narrow gap in r²SCAN of a compound of Sb, Te, Hg or Tl can be too wide as well as too narrow."]}, "run_times": {"this_property": ["r²SCAN DFPT Γ-point phonons, permittivity and Born charges with their ground state (12 atoms, 96 k-points, further k-points of its own for the field's response): 6 s on one H100 GPU.", "r²SCAN single point with band energies, 2 runs (12 atoms, 40 k-points, bands at 105 k-points): 12 s each on 16 vCPUs (AMD EPYC).", "r²SCAN single point with band energies, 3 runs (12 atoms, 40 k-points): from 20 s (bands at 35 k-points) to 23 s (bands at 55 k-points) on 4 vCPUs (AMD EPYC), summing to 66 s.", "Together these used 11 vCPU-minutes and 6 s of an H100."]}}